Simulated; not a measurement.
{"formula": "RbLiHgF6", "space_group": "P312", "property": "relaxed structure and formation energy", "method": {"name": "r²SCAN", "program": "our DFT code", "known_error": "On oxides and halides in our tests, it missed measured formation enthalpies by 0.07 eV per atom and volumes by 1% on average. Its competing phases and elements may have used any of our builds. Put on one zero, their energies agreed within 0.13 meV per atom in nine of ten, but about one magnetic run in fifty ended in another state."}, "notes": ["A learned potential took the relaxation's first steps, and DFT finished it. No distortion of lower symmetry was looked for, except any that an order of spins or orbitals brings, so the crystal may be unstable against one.", "The values with spin–orbit coupling rest on a further run, with no atom moved and the spins started along c. All the others leave it out. In our tests on six compounds, our DFT code and VASP differed by 0.01 eV per atom on average in the coupling's effect on the formation energy.", "The hull is built from a list of measured and predicted phases of these elements, in the same method. Most of those were relaxed by a learned potential and then loosely by DFT, which in a few left the potential's cell as it was.", "The formation energy is relative to bcc Rb, bcc Li, solid Hg and F₂ molecules.", "Our list of phases has no other structure of this formula, so none was compared.", "The gap of a halide in r²SCAN is typically 25 to 35% too narrow, by our tests.", "r²SCAN can choose the wrong magnetic order, or give one to a crystal that really has none."], "caution": "Some of these results are doubtful; see the notes after them.", "values": {"formation_energy_eV_per_atom": -1.972, "energy_above_hull_meV_per_atom": 35, "cohesive_energy_eV_per_atom": 2.87, "band_gap_eV": 1.13, "gap_is_direct": false, "least_direct_gap_eV": 1.82, "density_g_per_cm3": 4.32, "volume_Å3_per_atom": 17.38, "magnetic_order": "ferromagnetic", "kind_of_order_is_decided_in_this_method": false, "net_moment_μB_per_formula_unit": 2.0, "formation_energy_with_spin_orbit_eV_per_atom": -1.984, "band_gap_with_spin_orbit_eV": 1.07, "dimensions_of_bonding": 3, "is_polar": false, "nearest_neighbours_Å": {"Li–F": 2.03, "Hg–F": 2.08, "Rb–F": 2.79}, "neighbours": {"Rb": "6 F at 2.79 Å [RbF₆ octahedron, angles 77 to 104°]", "Li": "6 F at 2.03 Å [LiF₆ octahedron, angles 83 to 95°]", "Hg": "6 F at 2.08 Å [HgF₆ octahedron, angles 80 to 95°]", "F": "1 Li at 2.03 Å, 1 Hg at 2.08 Å and 1 Rb at 2.79 Å"}, "shortest_distances_of_other_pairs_Å": {"Li–Hg": 3.12}, "lowest_mixture_of_other_formulas": [{"formula": "Rb2HgF6", "space_group": "P-3m1", "share_of_atoms": 0.5, "formation_energy_eV_per_atom": -2.011, "structure_is_from": "OQMD"}, {"formula": "HgF4", "space_group": "P2_1/c", "share_of_atoms": 0.278, "formation_energy_eV_per_atom": -1.067, "structure_is_from": "our own calculations"}, {"formula": "LiF", "space_group": "Fm-3m", "share_of_atoms": 0.222, "formation_energy_eV_per_atom": -3.171, "structure_is_from": "the Materials Project"}], "energy_above_that_mixture_meV_per_atom": 35}, "structure": {"cell": {"a": 5.401, "c": 6.19}, "sites": [["Rb", "1a", 0, 0, 0], ["Li", "1d", "1/3", "2/3", 0.5], ["Hg", "1f", "2/3", "1/3", 0.5], ["F", "6l", 0.0065, 0.3735, 0.6847]], "relaxed_in": "r²SCAN", "before_relaxation": {"source": "a calculated one from the Alexandria database", "space_group": "P312", "cell": {"a": 5.557, "c": 6.158}, "sites": [["Rb", "1a", 0, 0, 0], ["Li", "1d", "1/3", "2/3", 0.5], ["Hg", "1f", "2/3", "1/3", 0.5], ["F", "6l", 0.007, 0.3783, 0.6899]]}}, "notes_on_the_results": {"notes": ["The lowest orders that were compared lie within 1 meV per magnetic atom of each other, so in this method the crystal would order only below about 10 K, if at all, unless other pairs of spins couple more strongly.", "Through its 6 F, Li shares edges with 3 Hg. Through its 6 F, Hg shares edges with 3 Li. That count leaves out Rb.", "The magnetic order is undecided, since the lowest states are too close to rank with confidence.", "The band gap runs from the top of the valence bands at a point near k = (0.34, 0.32, 0.19) in the majority spin to the bottom of the conduction bands at a point near k = (0.66, −0.33, 0.07) in the other. At their nearest, the two edges' k-points lie 0.27 Å⁻¹ apart. The least direct gap within one spin lies at a point near k = (0.66, −0.33, 0.07). Here k is in the reciprocal axes of the conventional cell."]}, "run_times": {"relaxation_and_ground_state": ["The learned potential PET-MAD, first guess at the structure, which DFT may not use (9 atoms): 13 s on 4 vCPUs (Intel Xeon).", "Our DFT code, r²SCAN single point, 7 runs: from 7 s (9 atoms, 81 k-points, light settings) to 24 s (9 atoms, 294 k-points, spin-polarised) on 4 vCPUs (Intel Xeon), summing to 1.7 min.", "Our DFT code, r²SCAN single point, 4 runs (spin-polarised): from 7 s to 16 s (both of those: 18 atoms, 48 k-points, light settings) on 16 vCPUs, summing to 44 s.", "Our DFT code, r²SCAN relaxation (9 atoms, 81 k-points, spin-polarised, 6 steps): 23 s on 4 vCPUs (Intel Xeon).", "Our DFT code, r²SCAN single point with band energies, 3 runs (9 atoms, 294 k-points, spin-polarised): from 11 s (bands at 63 k-points) to 18 s (bands at 69 k-points) on 16 vCPUs (Intel Xeon), summing to 41 s.", "Our DFT code, r²SCAN single point with band energies (9 atoms, 4×4×4 k-mesh, bands at 16 k-points, spin-polarised): 18 s on 4 vCPUs (Intel Xeon).", "Our DFT code, r²SCAN+SOC single point with band energies (9 atoms, 4×4×4 k-mesh, bands at 16 k-points): 13 s on 16 vCPUs (Intel Xeon).", "Together these used 37 vCPU-minutes."]}}